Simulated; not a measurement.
{"formula": "Ba3Sb2(PO4)4", "space_group": "C2/c", "property": "electric field gradients and quadrupole couplings", "method": {"name": "r²SCAN", "program": "dft", "known_error": "In our tests on 74 crystals, 83 quadrupole couplings of various elements lay typically 10% from the measured ones, and within 25% four times in five, though small ones can be far off."}, "notes": ["The gradients are for atoms at rest. Vzz is the tensor's principal value of largest size. A coupling is the size of eQVzz/h, for the isotope's tabulated quadrupole moment Q (Stone, IAEA, INDC(NDS)-0833, 2021). A site's number counts its element's sites in the structure's order.", "Spin–orbit coupling is left out, which can move the gradients at and beside Sb. In our tests it moved some heavy elements' by next to nothing, and Bi's in Bi₂Se₃ by over half.", "The remaining notes are on the crystal's structure and ground state.", "The gap in r²SCAN is typically 20 to 30% too narrow, by our tests."], "caution": "Some of these results are doubtful; see the notes after them.", "values": {"sites": {"Ba1": {"Vzz_1e21_V_per_m2": -3.68, "asymmetry": 0.49, "isotope": "137Ba", "quadrupole_coupling_size_MHz": 21.0, "highest_NQR_line_MHz": 10.9}, "Ba2": {"Vzz_1e21_V_per_m2": -7.52, "asymmetry": 0.86, "isotope": "137Ba", "quadrupole_coupling_size_MHz": 42.9, "highest_NQR_line_MHz": 24.0}, "Sb": {"Vzz_1e21_V_per_m2": -34.3, "asymmetry": 0.2, "Vzz_axis": "at 65° to its shortest bond (to O)", "isotope": "121Sb", "quadrupole_coupling_size_MHz": 450, "highest_NQR_line_MHz": 134}, "P1": {"Vzz_1e21_V_per_m2": 3.11, "asymmetry": 0.67}, "P2": {"Vzz_1e21_V_per_m2": -4.66, "asymmetry": 0.49}, "O1": {"Vzz_1e21_V_per_m2": 6.83, "asymmetry": 0.25, "isotope": "17O", "quadrupole_coupling_size_MHz": 4.23, "highest_NQR_line_MHz": 1.25}, "O2": {"Vzz_1e21_V_per_m2": 7.72, "asymmetry": 0.12, "isotope": "17O", "quadrupole_coupling_size_MHz": 4.78, "highest_NQR_line_MHz": 1.43}, "O3": {"Vzz_1e21_V_per_m2": 11.3, "asymmetry": 0.31, "isotope": "17O", "quadrupole_coupling_size_MHz": 6.99, "highest_NQR_line_MHz": 2.06}, "O4": {"Vzz_1e21_V_per_m2": 7.58, "asymmetry": 0.47, "isotope": "17O", "quadrupole_coupling_size_MHz": 4.69, "highest_NQR_line_MHz": 1.35}, "O5": {"Vzz_1e21_V_per_m2": 9.08, "asymmetry": 0.74, "isotope": "17O", "quadrupole_coupling_size_MHz": 5.62, "highest_NQR_line_MHz": 1.55}, "O6": {"Vzz_1e21_V_per_m2": 9.17, "asymmetry": 0.79, "isotope": "17O", "quadrupole_coupling_size_MHz": 5.68, "highest_NQR_line_MHz": 1.55}, "O7": {"Vzz_1e21_V_per_m2": 7.83, "asymmetry": 0.04, "isotope": "17O", "quadrupole_coupling_size_MHz": 4.84, "highest_NQR_line_MHz": 1.45}, "O8": {"Vzz_1e21_V_per_m2": 7.78, "asymmetry": 0.13, "isotope": "17O", "quadrupole_coupling_size_MHz": 4.81, "highest_NQR_line_MHz": 1.44}}}, "structure": {"cell": {"a": 20.6, "b": 8.521, "c": 8.96, "beta": 108.05}, "sites": [["Ba", "4e", 0, 0.039, 0.25], ["Ba", "8f", 0.2163, 0.0669, 0.7736], ["Sb", "8f", 0.0853, 0.4603, 0.6968], ["P", "8f", 0.1171, 0.2065, 0.0091], ["P", "8f", 0.144, 0.3073, 0.4483], ["O", "8f", 0.0667, 0.3076, 0.3778], ["O", "8f", 0.08, 0.0707, 0.0585], ["O", "8f", 0.0856, 0.3669, 0.0397], ["O", "8f", 0.1028, 0.2034, 0.8282], ["O", "8f", 0.163, 0.3615, 0.6255], ["O", "8f", 0.169, 0.4443, 0.359], ["O", "8f", 0.1807, 0.1559, 0.446], ["O", "8f", 0.1938, 0.2018, 0.0918]], "relaxed_in": "r²SCAN", "starting_structure": "a calculated one from the Open Quantum Materials Database"}, "ground_state": {"method": "r²SCAN", "program": "dft", "energy_above_hull_meV_per_atom": 0, "magnetic_order": "none"}, "notes_on_the_results": {"notes": ["By Löwdin's projections, Sb's p orbital along the axis of Vzz holds 0.75 electrons, and the two across it 0.47 each on average. These counts move charge from anions to cations, so they compare only between sites with like neighbours, and to about 0.03 electron. In our tests such counts followed large changes of a gradient, but not always those of about 10%.", "Where the asymmetry is near 1, Vzz's sign and axis say little."]}, "run_times": {"this_property": ["r²SCAN single point with electric field gradients (50 atoms, 60 k-points): 26 s on 16 vCPUs (AMD EPYC).", "r²SCAN single point (50 atoms, 60 k-points): 38 s on 16 vCPUs (AMD EPYC).", "Together these used 17 vCPU-minutes."]}}